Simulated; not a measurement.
{"subject": "BP with Ge on 6.25% of the P sites (2.7×10²¹ cm⁻³)", "series": ["Dopants on 6.25% of the P sites of BP (2.7×10²¹ cm⁻³)", "Ge on P in BP"], "host": {"name": "BP", "space_group": "F-43m", "conventional_vectors_ang": {"a": [4.536, 0.0, 0.0], "b": [0.0, 4.536, 0.0], "c": [0.0, 0.0, 4.536]}, "about": "Its lattice was relaxed beforehand in our DFT code, with r²SCAN.", "conduction_edge_at": "0.82 of the way from Γ to X", "valence_edge_at": "Γ"}, "cell": {"about": "One neutral dopant in a periodic cell with the undoped lattice, so the dopants form an ordered array, all of them substitutional, with no pairs, clusters or compensating defects. It doesn't show whether so much can be dissolved, or how much of it would be active in a real sample. In particular, one neutral dopant can't form a negative DX centre by taking another's electron.", "formula": "B16P15Ge", "nearest_dopants_apart_ang": 7.9, "vectors_ang": [[-4.536, 4.536, 4.536], [4.536, -4.536, 4.536], [4.536, 4.536, -4.536]]}, "structure": {"method": "r²SCAN in VASP 6.6.1 (our patched build), on a k-mesh of 4×4×4, shifted off Γ, with our own optimiser. PBEsol first relaxed 6 starts with no symmetry in a cell of 64 atoms: the dopant on its site, with its neighbours moved out or in, with a bond broken in either of two ways, and shaken. r²SCAN then relaxed the lowest few there, each with the symmetry that it nearly had, and the best once more with no symmetry and a bond stretched. The lowest, and up to three others that might be lower at this concentration, were then relaxed in this cell. A form with less symmetry is taken only if it's lower by about 0.03 eV. In r²SCAN, a dopant whose valence differs from the replaced atom's began with a moment, and unless one is given lost it, or was lower without it. A hybrid's own relaxation, which wasn't run, might trap a carrier that this leaves free.", "site": "P site, beside 4 B", "point_group": "-43m", "keeps_the_site's_symmetry": true, "dopant's_move_ang": 0.0, "bonds_ang": ["B 2.055", "B 2.055", "B 2.055", "B 2.055"], "the_replaced_atom's_bonds_ang": ["B 1.964", "B 1.964", "B 1.964", "B 1.964"], "atoms_near_the_dopant_ang": ["Ge 0.000 0.000 0.000", "B -1.187 -1.186 -1.187", "B 1.186 1.187 -1.186", "B 1.186 -1.186 1.187", "B -1.187 1.187 1.187", "P 0.009 -2.275 2.275", "P 0.009 2.276 -2.275", "P -2.276 0.009 2.275", "P 2.275 2.276 -0.009", "P 2.275 -0.009 2.276", "P -2.276 2.276 0.009", "P -0.009 2.276 2.276", "P -0.009 -2.275 -2.275", "P 2.275 0.009 -2.275", "P 2.275 -2.275 0.009", "P -2.276 -0.009 -2.275", "P -2.276 -2.275 -0.009", "B 1.124 -1.124 -3.401", "B 1.124 -3.401 -1.124", "B 1.124 3.401 1.124", "B 1.124 1.124 3.401", "B -1.124 -3.401 1.124", "B 3.401 -1.124 -1.124", "B -1.124 1.124 -3.401", "B -3.401 -1.124 1.124", "B -3.401 1.124 -1.124", "B -1.124 3.401 -1.124", "B -1.124 -1.124 3.401", "B 3.401 1.124 1.124"]}, "lattice_strain": {"method": "r²SCAN in VASP 6.6.1 (our patched build): the doped cell's stress, less the undoped cell's and corrected for the plane waves' cutoff and the forces left on its atoms, over the host's stiffness. This is the strain that would free the cell, to first order, averaged over the dopant's orientations. It includes the free carriers' own effect. The bands below are at the undoped lattice, and the gap's further change is the undoped host's under this strain, in r²SCAN.", "known_error": "Against measured lattices, for 17 dopants in Si, Ge, diamond, GaAs, GaSb and two oxides, the median error in the strain over the dopants' density was 0.25 Å³, or 9%, with every sign right, which passed our check. In those oxides, Nb's in SrTiO₃ was 1% too large, and Sn's in In₂O₃ 37% too small. It has no layered host.", "mean_linear_strain_percent": 0.317, "linear_strain_over_the_dopants'_density_ang3": 1.18, "gap's_further_change_eV": 0.013}, "bands": {"method": "Each method is a self-consistent run in VASP 6.6.1 (our patched build) on the structure above, with a Gaussian smearing of 0.08 eV and no spin–orbit coupling. Our own script unfolds its orbitals by projecting them on the host's Bloch states. A doped cell's band edge is where most of the weight of the host's edge state has gone, so the dopant's own states may lie in the gap beyond it. Where the dopant splits degenerate states, an edge or valley is the mean of those that fold onto one k-point of the cell. Changes are from the same cell with no dopant, and an edge's own shift is against the mean potential at the cores of the host's atoms beyond the dopant's neighbours. A share on an atom is that of the weight within all the atoms' spheres. Carriers count as free where over half of their orbital (or 35%, if that gives a whole number of them) lies on the host's few states nearest the edge, or nearly all on its nearest dozen, and the edge itself holds some. Two filled orbitals that share one such state evenly count as one. The plane waves reach 430 eV, with the PAW files B_GW, Ge_d_GW and P_GW. The undoped host's Fermi surface for that many carriers comes from fine k-meshes of its primitive cell, in the same method, at 0 K, and gives the rigid bands' values. The unfolded band's shift and slope at 4 pairs of k-points then give the values with the dopant, and those with the same carriers in a uniform background in its place. Those points lie away from the array's Bragg planes, on HSE06's surface for the nearest of 0.5, 1, 2 or 3 carriers in the cell. An ordered array also slows an orbital just by mixing in the host's states that it folds nearby, as a random alloy wouldn't. So the slope is divided by that which the same mixture of up to 14 of the nearest would have in the rigid bands. The Fermi level and the edges keep the array's repulsion between those states, except among nearly level ones, whose mean is taken. The optical mass is ne²/ε₀ωp², with ωp unscreened, so a measured plasma edge lies lower by about √ε∞. It has no enhancement by phonons. None of these functionals has the carriers' dynamical screening, which narrows a real doped crystal's gap, and only the hybrid has part of their exchange. The array folds host states near the valence edge onto each other, and the dopant's self-consistent potential mixes them. The scattering potential is the root-mean-square matrix element between those that first become nearly level, about 0.48 eV from the edge and 0.98 Å⁻¹ apart, times the cell's volume. Where a second band is nearly level at the same wavevector, the mean includes the element with it too, which may be zero by symmetry. In the Born approximation the rate of scattering between them goes as its square. It isn't a mobility, and says nothing of scattering between other states. It's left out where the dopant mixes them strongly with further levels.", "known_error": "The masses missed our check against measured plasma energies: for 10 pairs of host and dopant, HSE06's median error was 32%, and the meta-GGAs' 19 to 34%. In HSE06, Mo in In₂O₃ got no mass, and counts as a miss. P in Ge was within 1%, Sn in In₂O₃ about 10% too light, C in GaAs 45% too heavy, and Nb in SrTiO₃ 65% too light. Two labs' masses for Al in ZnO themselves differ by a factor of 1.8. The rise of the absorption edge, or of the Fermi level over the valence edge, missed our check: for 10 donors in oxides and GaN, HSE06's was always above the measured one, by a median of 0.24 eV, or 82%, and the meta-GGAs' by 0.23 to 0.29 eV. It had the right order in 39 of the 41 pairs of one lab's samples that differ by over 0.05 eV. The gap's narrowing by carriers missed our check: for Si in β-Ga₂O₃ and Zn in GaAs, HSE06 gave only about 12% of that inferred from measurements, and the meta-GGAs about 5%. In our tests on F in ZnO and Al in Si, a cutoff of 620 eV with finer grids moved the meta-GGAs' change of gap, Fermi level and mass by at most 1%. For Al in 54 atoms of Si, a finer k-mesh moved HSE06's by 3%, 1% and under 1%. The array's shape matters. For 147 dopants in two shapes of cell, scaled to one concentration, r²SCAN's change of gap differed by a median of 0.012 eV (28% of it), and for one in ten by over 0.04 eV, or more than its own size. Between two shapes of cell, for 120 donors and acceptors in r²SCAN, the dopant's effect on the Fermi level differed by a median of 0.006 eV (2% of its depth), and for one in ten by over 0.04 eV (9%). Its effect on the mass differed by under 4% of the mass for nine in ten.", "HSE06, a screened hybrid": {"k_mesh": "3×3×3, through Γ", "spin": "It was run without spin.", "outcome": "Each dopant gives 1 free hole to the host's valence band, or 2.7×10²¹ cm⁻³.", "undoped_gap_eV": 1.964, "gap_change_eV": -0.266, "conduction_edge": {"shift_eV": 0.153, "weight_kept_percent": 98, "on_the_dopant_percent": 2.7}, "valence_edge": {"shift_eV": 0.419, "weight_kept_percent": 89, "on_the_dopant_percent": 8.5, "split_between": [{"shift_eV": -1.311, "weight_percent": 9}, {"shift_eV": 0.419, "weight_percent": 89}]}, "free_holes": {"with_the_dopant": {"fermi_level_below_the_valence_edge_eV": 0.503, "fermi_level_below_the_conduction_edge_eV": 2.201, "optical_mass_in_electron_masses": 0.439, "unscreened_plasma_energy_eV": 2.9}, "undoped_in_a_uniform_background": {"gap_change_eV": -0.044, "fermi_level_below_the_valence_edge_eV": 0.577, "optical_mass_in_electron_masses": 0.43, "unscreened_plasma_energy_eV": 2.93}, "undoped_with_rigid_bands": {"fermi_level_below_the_valence_edge_eV": 0.554, "optical_mass_in_electron_masses": 0.438, "unscreened_plasma_energy_eV": 2.9, "states_at_the_fermi_level_per_eV_cm3": 7.7e+21}}, "band_at_the_fermi_surface": {"slope_over_the_undoped_band's": 1.0, "at_each_pair_of_k_points": [1.03, 1.01, 0.99, 0.99], "with_only_the_seven_nearest_put_down_to_the_array": 0.98, "with_the_array's_own_slowing": 0.91, "weight_kept_percent": 75, "on_the_dopant_percent": 11.0, "mostly_in_its_shell": "p", "on_the_replaced_atom_when_undoped_percent": 3.6}, "scattering_potential_for_holes_eV_ang3": 110.0, "notes": ["The dopant's effect on the Fermi level's depth is uncertain. Against the uniform background it's -0.07 eV by the sampled k-points, but -0.04 eV by the two cells' own k-meshes, of a depth of 0.50 eV."]}, "r²SCAN, a meta-GGA": {"k_mesh": "6×6×6, shifted off Γ", "spin": "It was run without spin.", "outcome": "Each dopant gives 1 free hole to the host's valence band, or 2.7×10²¹ cm⁻³.", "undoped_gap_eV": 1.412, "gap_change_eV": -0.16, "conduction_edge": {"shift_eV": 0.15, "weight_kept_percent": 98, "on_the_dopant_percent": 2.5}, "valence_edge": {"shift_eV": 0.31, "weight_kept_percent": 90, "on_the_dopant_percent": 8.1, "split_between": [{"shift_eV": -1.308, "weight_percent": 8}, {"shift_eV": 0.31, "weight_percent": 90}]}, "free_holes": {"with_the_dopant": {"fermi_level_below_the_valence_edge_eV": 0.487, "fermi_level_below_the_conduction_edge_eV": 1.739, "optical_mass_in_electron_masses": 0.454, "unscreened_plasma_energy_eV": 2.85}, "undoped_in_a_uniform_background": {"gap_change_eV": 0.039, "fermi_level_below_the_valence_edge_eV": 0.55, "optical_mass_in_electron_masses": 0.444, "unscreened_plasma_energy_eV": 2.88}, "undoped_with_rigid_bands": {"fermi_level_below_the_valence_edge_eV": 0.552, "optical_mass_in_electron_masses": 0.443, "unscreened_plasma_energy_eV": 2.89, "states_at_the_fermi_level_per_eV_cm3": 7.8e+21}, "rigid_bands'_change_with_spin_orbit_coupling": {"fermi_level's_depth_eV": 0.014, "optical_mass_percent": 1}}, "band_at_the_fermi_surface": {"slope_over_the_undoped_band's": 0.98, "at_each_pair_of_k_points": [1.0, 0.98, 0.97, 0.97], "with_only_the_seven_nearest_put_down_to_the_array": 0.96, "with_the_array's_own_slowing": 0.89, "weight_kept_percent": 76, "on_the_dopant_percent": 11.0, "mostly_in_its_shell": "p", "on_the_replaced_atom_when_undoped_percent": 3.6}, "scattering_potential_for_holes_eV_ang3": 94.0, "notes": ["The dopant's effect on the Fermi level's depth is uncertain. Against the uniform background it's -0.06 eV by the sampled k-points, but -0.12 eV by the two cells' own k-meshes, of a depth of 0.49 eV."]}, "TASK, a meta-GGA made for band gaps": {"k_mesh": "6×6×6, shifted off Γ", "spin": "It was run without spin.", "outcome": "Each dopant gives 1 free hole to the host's valence band, or 2.7×10²¹ cm⁻³.", "undoped_gap_eV": 1.481, "gap_change_eV": -0.167, "conduction_edge": {"shift_eV": 0.159, "weight_kept_percent": 97, "on_the_dopant_percent": 2.4}, "valence_edge": {"shift_eV": 0.326, "weight_kept_percent": 91, "on_the_dopant_percent": 7.9}, "free_holes": {"with_the_dopant": {"fermi_level_below_the_valence_edge_eV": 0.556, "fermi_level_below_the_conduction_edge_eV": 1.87, "optical_mass_in_electron_masses": 0.408, "unscreened_plasma_energy_eV": 3.01}, "undoped_in_a_uniform_background": {"gap_change_eV": 0.04, "fermi_level_below_the_valence_edge_eV": 0.622, "optical_mass_in_electron_masses": 0.401, "unscreened_plasma_energy_eV": 3.04}, "undoped_with_rigid_bands": {"fermi_level_below_the_valence_edge_eV": 0.623, "optical_mass_in_electron_masses": 0.4, "unscreened_plasma_energy_eV": 3.04, "states_at_the_fermi_level_per_eV_cm3": 7e+21}}, "band_at_the_fermi_surface": {"slope_over_the_undoped_band's": 0.98, "at_each_pair_of_k_points": [1.0, 0.99, 0.97, 0.97], "with_only_the_seven_nearest_put_down_to_the_array": 0.96, "with_the_array's_own_slowing": 0.91, "weight_kept_percent": 78, "on_the_dopant_percent": 11.0, "mostly_in_its_shell": "p", "on_the_replaced_atom_when_undoped_percent": 3.7}, "scattering_potential_for_holes_eV_ang3": 99.0, "notes": ["The dopant's effect on the Fermi level's depth is uncertain. Against the uniform background it's -0.07 eV by the sampled k-points, but -0.13 eV by the two cells' own k-meshes, of a depth of 0.56 eV."]}, "LAK, a meta-GGA made for gaps and bonding": {"k_mesh": "6×6×6, shifted off Γ", "spin": "It was run without spin.", "outcome": "Each dopant gives 1 free hole to the host's valence band, or 2.7×10²¹ cm⁻³.", "undoped_gap_eV": 1.768, "gap_change_eV": -0.18, "conduction_edge": {"shift_eV": 0.153, "weight_kept_percent": 98, "on_the_dopant_percent": 2.4}, "valence_edge": {"shift_eV": 0.333, "weight_kept_percent": 89, "on_the_dopant_percent": 8.5, "split_between": [{"shift_eV": -1.292, "weight_percent": 9}, {"shift_eV": 0.333, "weight_percent": 89}]}, "free_holes": {"with_the_dopant": {"fermi_level_below_the_valence_edge_eV": 0.483, "fermi_level_below_the_conduction_edge_eV": 2.071, "optical_mass_in_electron_masses": 0.459, "unscreened_plasma_energy_eV": 2.84}, "undoped_in_a_uniform_background": {"gap_change_eV": 0.041, "fermi_level_below_the_valence_edge_eV": 0.554, "optical_mass_in_electron_masses": 0.447, "unscreened_plasma_energy_eV": 2.87}, "undoped_with_rigid_bands": {"fermi_level_below_the_valence_edge_eV": 0.556, "optical_mass_in_electron_masses": 0.445, "unscreened_plasma_energy_eV": 2.88, "states_at_the_fermi_level_per_eV_cm3": 7.8e+21}}, "band_at_the_fermi_surface": {"slope_over_the_undoped_band's": 0.97, "at_each_pair_of_k_points": [0.99, 0.98, 0.96, 0.96], "with_only_the_seven_nearest_put_down_to_the_array": 0.95, "with_the_array's_own_slowing": 0.88, "weight_kept_percent": 74, "on_the_dopant_percent": 12.0, "mostly_in_its_shell": "p", "on_the_replaced_atom_when_undoped_percent": 3.6}, "scattering_potential_for_holes_eV_ang3": 100.0, "notes": ["The dopant's effect on the Fermi level's depth is uncertain. Against the uniform background it's -0.07 eV by the sampled k-points, but -0.13 eV by the two cells' own k-meshes, of a depth of 0.48 eV."]}, "agreement": "The methods agree on the number of free carriers. At the undoped lattice the gap narrows in HSE06, r²SCAN, TASK and LAK. Against the rigid bands', the optical mass changes by no more than 8% in HSE06, r²SCAN, TASK and LAK."}, "run_times": ["PBEsol relaxation of a doped cell in VASP, 6 runs (64 atoms): 112 to 246 s each on 8 vCPUs (AMD EPYC, Intel Xeon).", "r²SCAN relaxation of a doped cell in VASP (64 atoms): 363 s on 16 vCPUs (Intel Xeon).", "r²SCAN relaxation of a doped cell in VASP (64 atoms): 616 s on 32 vCPUs (AMD EPYC).", "r²SCAN relaxation of a doped cell in VASP (32 atoms): 167 s on 8 vCPUs (AMD EPYC).", "r²SCAN bands of the doped cell in VASP (32 atoms): 190 s on 8 vCPUs (AMD EPYC).", "r²SCAN stress of the doped cell in VASP (32 atoms): 310 s on 8 vCPUs (AMD EPYC).", "r²SCAN stress of the undoped cell in VASP (32 atoms): 164 s on 8 vCPUs (AMD EPYC).", "r²SCAN bands of the undoped cell in VASP (32 atoms): 163 s on 8 vCPUs (AMD EPYC).", "r²SCAN bands of the undoped cell with carriers in a uniform background in VASP (32 atoms): 211 s on 8 vCPUs (Intel Xeon).", "TASK bands of the doped cell in VASP (32 atoms): 353 s on 8 vCPUs (AMD EPYC).", "TASK bands of the undoped cell in VASP (32 atoms): 250 s on 8 vCPUs (AMD EPYC).", "TASK bands of the undoped cell with carriers in a uniform background in VASP (32 atoms): 250 s on 8 vCPUs (AMD EPYC).", "LAK bands of the doped cell in VASP (32 atoms): 375 s on 8 vCPUs (AMD EPYC).", "LAK bands of the undoped cell in VASP (32 atoms): 258 s on 8 vCPUs (AMD EPYC).", "LAK bands of the undoped cell with carriers in a uniform background in VASP (32 atoms): 298 s on 8 vCPUs (AMD EPYC).", "HSE06 bands of the doped cell in VASP (32 atoms): 741 s on 32 vCPUs (Intel Xeon).", "HSE06 bands of the undoped cell in VASP (32 atoms): 738 s on 32 vCPUs (Intel Xeon).", "HSE06 bands of the undoped cell with carriers in a uniform background in VASP (32 atoms): 560 s on 32 vCPUs (Intel Xeon)."]}